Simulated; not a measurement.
{"step": "Cu(CH3N(CH3)CH2C(CH3)O)(dmap)* → Cu(dmap)* + CH3N(CH3)CH2C(CH3)O*", "abbreviations": {"dmap": "1-dimethylamino-2-propoxide, C5H12NO"}, "face": "Cu(111)", "about": "Part of a network of reactions for the thermal atomic layer deposition of Cu on itself. The slab was cut from the crystal at rev-vdW-DF2's lattice (a = 3.608 Å), and is 6.2 Å thick, with its lowest 50% of atoms held. In rev-vdW-DF2's tests of this slab with Cl, CO and an adatom, a finer k-mesh than the energies' moved an energy of adsorption by up to 0.02 eV (1.4%), a wider cell (where the site was the same) by 0.03 eV (2.2%), and more held layers by 0.04 eV (3.0%), where the percentages are of those energies' mean size.", "method": "Plane-wave PAW DFT in our DFT code. rev-vdW-DF2 made the structures and vibrations, from starts that learned potentials proposed, and r²SCAN+rVV10, optB88-vdW and RPBE are single points on those structures. optB88-vdW is close kin to rev-vdW-DF2, so their agreement shows little, and RPBE has no dispersion, so it binds large fragments too weakly. A star marks what is adsorbed. Each fragment is alone in its cell on a clean face, where a film that grows is crowded and rough. Energies are electronic, with no zero-point energy unless they say so. The slab is Cu100, with its lowest 50 atoms held, in a cell of 1.41 nm² by 25 Å, with a dipole correction. Its k-mesh is 2×2 shifted for structures and 3×3 shifted for energies, which are extrapolated from a Gaussian smearing of 0.2 eV. Each energy had a search for lower electronic states. rev-vdW-DF2's also tested for a magnet, and the other methods have spin only where it found one. Wavenumbers are with the slab held still, so by the reduced mass the stretch of a bond to one of its atoms is too low, by up to about half where that atom is much the lighter. Reactants and products are each at their lowest found, and apart, from runs that aren't among those timed here. Atoms count as bonded within 1.22 times the sum of their covalent radii plus 0.1 Å, and hollows of different stacking aren't told apart.", "search": "The learned potential PET-MAD began 32 scans, and refined the lowest, which it also tried at 24 other places. Another learned potential climbed from 32 copies of the lowest tops. DFT tried 4 of the lowest paths, and a lower one may exist. Moves between sites and conformers are taken to be faster than the step. One calculator jumped between all these structures, which is the likely cause of any warning on its trajectory's energy.", "known_errors": ["Against 15 barriers of small molecules on Ru, Rh, Ir and NiAl, derived from measurements (three are those of functionals that match molecular beams, one of them RPBE), the mean absolute error was 0.41 eV (46% of the mean size) in rev-vdW-DF2, 0.50 (55%) in r²SCAN+rVV10, 0.35 (39%) in optB88-vdW and 0.16 (18%) in RPBE. On average rev-vdW-DF2 put the 7 from the gas 0.56 eV (77%) too low, the 5 splittings on the surface 0.29 eV (31%) too low and the 3 recombinations 0.28 eV (22%) too high. In rev-vdW-DF2, 29 differences between them of over 0.2 eV (0.87 on average) were 58% off, and 86% had the right sign. So rev-vdW-DF2 missed our pass mark (0.2 eV and 25%, with differences under 50% off and 85% right in sign). RPBE met it. Trends between faces are barely tested. No measured case had a halogen, a precursor or a large ligand, or was on Mo or a silicide.", "In all 26 whole reactions that were checked against tabulated enthalpies (of metal halides, carbonyls and RuO₄), all four methods put the way from the gaseous precursor to the film too far uphill, by a mean 1.6 to 1.9 eV a molecule (47% to 57% of the mean size). Their spread doesn't show this error, and how it's shared among the steps is unknown.", "A random 162 steps were searched again on PET-MAD alone, about three times as hard and from another seed. In rev-vdW-DF2 its top was over 0.1 eV lower (about 14% of a typical barrier) in 24, and that much higher in 11. Only 10 of the lower ones were converged saddles that lead to the products, and those were at most 0.5 eV lower.", "As a test of the program alone, VASP made r²SCAN+rVV10 single points on the same structures for 1099 steps of smaller fragments without spin. Its barriers differed from our DFT code's by a mean 0.004 eV (0.6% of their mean size), and by at most 0.03."], "outcome": "In DFT a rough band between a minimum of the reactants and one of the products showed no saddle above both, so the top is the highest minimum on it.", "top_above_the_reactants_eV": {"rev-vdW-DF2": 0.14, "r²SCAN+rVV10": 0.1, "optB88-vdW": 0.12, "RPBE": 0.37, "range": "0.27 eV, 148% of their mean size (0.04 eV without RPBE)"}, "reaction_energy_eV": {"rev-vdW-DF2": 0.1, "r²SCAN+rVV10": 0.0, "optB88-vdW": 0.13, "RPBE": 0.32, "range": "0.32 eV, 233% of their mean size (0.13 eV without RPBE)", "signs": "too near zero to tell"}, "rates": {"about": "By transition-state theory, at kT/h over the highest in free energy of the top and the two sides, with no tunnelling, diffusion or count of equivalent paths. Where two fragments meet, a constant is per site, and is to be multiplied by both coverages. The adsorbate's atoms vibrate harmonically on a rigid slab, with imaginary modes and those under 50 cm⁻¹ raised to that, which understates the entropy of what is loosely bound.", "°C": [200, 300, 400], "forward": {"rev-vdW-DF2_zero_point_change_to_the_top_eV": 0.01, "rev-vdW-DF2_prefactor_over_the_top_at_300_°C_per_s": "3.1e+13", "log10_rate_constant_per_s": {"rev-vdW-DF2": [11.6, 11.9, 12.1], "r²SCAN+rVV10": [12.1, 12.5, 12.7], "optB88-vdW": [11.2, 11.6, 11.9], "RPBE": [9.3, 10.0, 10.5], "range": [2.8, 2.5, 2.2], "range_without_RPBE": [0.9, 0.9, 0.8]}}, "backward": {"rev-vdW-DF2_zero_point_change_to_the_top_eV": -0.01, "rev-vdW-DF2_prefactor_over_the_top_at_300_°C_per_s": "3.9e+13", "log10_rate_constant_per_s": {"rev-vdW-DF2": [13.0, 13.1, 13.1], "r²SCAN+rVV10": [12.5, 12.8, 13.0], "optB88-vdW": [13.0, 13.1, 13.1], "RPBE": [13.0, 13.1, 13.1], "range": [0.5, 0.3, 0.1], "range_without_RPBE": [0.5, 0.3, 0.1]}}}, "in_rev-vdW-DF2": {"apart": {"Cu(CH3N(CH3)CH2C(CH3)O)(dmap)*": "Cu to 3 Cu; O to 3 Cu", "Cu(dmap)*": "Cu to 4 Cu; O to 3 Cu", "CH3N(CH3)CH2C(CH3)O*": "no bond to the slab"}, "along_the_path": {"before": {"eV_against_the_top_on_the_structures_mesh": 0.0, "parting_Cu1–O26_Å": 2.2, "bonded": "Cu to 3 Cu; O to 3 Cu"}, "top": {"eV_against_the_top_on_the_structures_mesh": 0.0, "parting_Cu1–O26_Å": 3.6, "bonded": "Cu to 3 Cu; O to 3 Cu"}, "after": {"eV_against_the_top_on_the_structures_mesh": 0.0, "parting_Cu1–O26_Å": 3.6, "bonded": "Cu to 3 Cu; O to 3 Cu"}}, "at_the_top": {"bonds_to_the_slab_Å": {"Cu1–Cu(s)": [2.33, 2.36, 2.59], "O8–Cu(s)": [2.05, 2.06, 2.14]}, "own_bonds_Å": {"C2–C6": 1.53, "C6–O8": 1.42, "C6–C9": 1.53, "Cu1–N12": 2.01, "C9–N12": 1.49, "N12–C13": 1.48, "N12–C17": 1.48, "C21–C25": 1.51, "C25–O26": 1.23, "C25–C27": 1.52, "C27–N30": 1.47, "N30–C31": 1.47, "N30–C35": 1.47}, "bader_charge_e": -0.35, "bader_charges_e": {"Cu1": 0.21, "C2": 0.0, "C6": 0.53, "O8": -1.09, "C9": 0.28, "N12": -0.94, "C13": 0.29, "C17": 0.3, "C21": -0.02, "C25": 0.96, "O26": -1.14, "C27": 0.28, "N30": -0.93, "C31": 0.3, "C35": 0.29}, "work_function_eV": {"clean": 5.04, "with_it": 3.14}, "d_band_centre_of_the_bonded_atoms_when_clean_eV": -2.45, "largest_move_of_a_slab_atom_Å": 0.2, "wavenumbers_cm-1": "30i 34 38 47 49 54 63 74 75 87 98 113 134 155 157 176 178 183 210 222 224 260 267 269 289 308 312 338 340 352 383 393 449 450 461 487 510 525 594 797 816 820 841 856 895 917 944 980 1003 1011 1016 1027 1046 1067 1080 1087 1105 1130 1140 1160 1166 1175 1221 1237 1257 1268 1289 1313 1330 1340 1342 1359 1370 1379 1390 1400 1405 1409 1416 1419 1420 1425 1426 1432 1434 1437 1437 1448 1451 1459 1673 2778 2837 2845 2856 2870 2876 2881 2884 2916 2930 2954 2962 2983 2986 2992 2994 2996 2997 2998 3035 3038 3045 3052", "structure_Å": "Cu1 0.00 0.00 1.83; C2 4.65 -0.50 3.17; H3 4.61 -1.56 2.86; H4 4.88 -0.45 4.25; H5 5.46 -0.02 2.61; C6 3.32 0.18 2.85; H7 3.40 1.24 3.18; O8 3.08 0.18 1.45; C9 2.21 -0.52 3.64; H10 2.10 -1.54 3.25; H11 2.54 -0.58 4.70; N12 0.86 0.12 3.63; C13 0.01 -0.63 4.59; H14 -0.03 -1.69 4.28; H15 -1.01 -0.21 4.58; H16 0.42 -0.56 5.61; C17 0.92 1.54 4.04; H18 -0.10 1.93 4.12; H19 1.44 2.13 3.27; H20 1.44 1.64 5.01; C21 -0.36 -5.67 3.56; H22 -0.85 -6.61 3.30; H23 -0.26 -5.63 4.66; H24 0.65 -5.64 3.12; C25 -1.14 -4.47 3.09; O26 -0.58 -3.44 2.72; C27 -2.64 -4.63 3.15; H28 -2.87 -4.83 4.23; H29 -2.90 -5.56 2.61; N30 -3.50 -3.56 2.64; C31 -3.21 -2.24 3.24; H32 -3.97 -1.53 2.89; H33 -3.25 -2.29 4.35; H34 -2.23 -1.89 2.92; C35 -4.89 -3.92 2.96; H36 -5.04 -3.97 4.06; H37 -5.14 -4.90 2.52; H38 -5.58 -3.17 2.54; Cu(s) 0.44 -1.30 -0.10; Cu(s) -0.89 1.03 -0.07; Cu(s) 1.64 1.00 0.09; Cu(s) 3.01 -1.33 0.07; Cu(s) 4.33 1.01 0.05"}}, "notes": ["Whatever has over nine atoms other than H is in a wider cell than the rest. Each energy is taken against its own cell's clean slab.", "Another path has a saddle in rev-vdW-DF2, at +0.24 eV from this top."], "run_times": ["a search for a fragment's poses with the learned potential PET-MAD (138 atoms): 1,275 s on 16 vCPUs (AMD EPYC).", "a search for a step's saddles with the learned potential PET-MAD (138 atoms): 3,137 s on 16 vCPUs (Intel Xeon).", "rev-vdW-DF2 search for a saddle and its ends in our DFT code, with the learned potential PET-MAD choosing the steps, 2 runs (138 atoms): 3,179 to 3,777 s each on 16 vCPUs (AMD EPYC, Intel Xeon).", "rev-vdW-DF2 relaxation of a slab in our DFT code (100 atoms): 52 s on 16 vCPUs (AMD EPYC).", "rev-vdW-DF2 single point on a slab in our DFT code, with a search for lower electronic states, 3 runs (100 to 138 atoms): 39 to 846 s each on 16 vCPUs (AMD EPYC, Intel Xeon).", "r²SCAN+rVV10 single point on a slab in our DFT code, with a search for lower electronic states, 2 runs (100 to 138 atoms): 264 to 334 s each on 16 vCPUs (AMD EPYC).", "optB88-vdW single point on a slab in our DFT code, with a search for lower electronic states, 2 runs (100 to 138 atoms): 194 to 367 s each on 16 vCPUs (Intel Xeon).", "RPBE single point on a slab in our DFT code, with a search for lower electronic states, 2 runs (100 to 138 atoms): 82 to 118 s each on 16 vCPUs (AMD EPYC, Intel Xeon).", "searches for saddles and their ends with a learned potential, and not DFT (138 atoms): 23 s on one shared H100.", "rev-vdW-DF2 force constants of an adsorbate by finite differences in our DFT code, 7 runs (138 atoms): 709 to 3,187 s each on 16 vCPUs (AMD EPYC, Intel Xeon)."]}